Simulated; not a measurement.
{"title": "SF₆ breaking its S–F bond, on bare amorphous HfO₂", "sort": "an etchant's dissociation", "process": "chemical etching, by neutral molecules or atoms in a vacuum, with no ions, light or solvent", "equation": "the surface + SF₆(g) → F (on 1 Hf) + SF₅ (on 1 Hf and 1 O)", "notation": "A star marks an atom that is bound to the rest of the solid, a dot a dangling bond, and (g) one molecule or atom in the gas.", "surface": "bare amorphous HfO₂.", "molecules": ["SF₆, sulfur hexafluoride"], "series": [{"series": "A molecule breaks one of its bonds on a bare surface (the surface: bare amorphous HfO₂)", "what_changes": "the etchant", "here": "SF₆"}, {"series": "A molecule breaks one of its bonds on a bare surface (the etchant: SF₆)", "what_changes": "the surface and its site", "here": "bare amorphous HfO₂"}], "method": {"slab": "The slab was cut from a glass that the learned potential PET-MAD-S 1.6 quenched from the melt, and that r²SCAN+rVV10 relaxed to zero stress. Its lower part is held, and carries three split water molecules. That potential placed the water, and annealed the slab, and r²SCAN+rVV10 then chose among several forms. For this record DFT relaxed all but the 49 held atoms of the slab's 93 (Hf₂₈H₆O₅₉), in a periodic cell of 11.05 by 10.82 Å at 92° (1.19 nm²) that is 27.5 Å high.", "dft": "Plane-wave PAW DFT, with a cutoff of 570 eV (around which the plane waves fade out), the Γ point alone, Gaussian smearing of 0.01 eV and a dipole correction. Each gas is one molecule in a box, at the same cutoff. Structures were converged on r²SCAN+rVV10's own forces, to 0.03 eV/Å unless a doubt says otherwise, by our optimiser, in which a learned potential only chooses the next point. Each energy is then a single point with a search for lower electronic states, magnetic ones included. The values in HSE06-D3(BJ), rev-vdW-DF2 and RPBE are such single points on r²SCAN+rVV10's structures, and not those methods' own minima or saddles. RPBE has no dispersion term, so can put a state that dispersion binds, as it does a large adsorbed molecule, far too high. The values on a finer k-mesh are single points on the same structures.", "search": "Paths were searched with the potential PET-MAD (PET-MAD-S 1.6, learned from r²SCAN without spin), with D3(BJ) added. From 16 choices of reacting atoms it relaxed 112 poses with the bonds half made, tried to climb from 16 of them to saddles, and drove the bonds from 10 other starts, and found 3 paths, repeats included. 2 of the lowest paths were then tried in DFT. The record gives one that runs downhill from the gas if there is one, and otherwise the lowest, preferring those without side reactions. Each saddle has a negative curvature in DFT, and was followed down on both sides. A lower path, or another reaction altogether, may exist. Any barrier between the gas and the path's start wasn't searched for in DFT. Beside those counts, a second search from 40 new starts, with another learned potential, offered DFT no further path. The lowest product was sought from poses of the whole gas, and then by 648 relaxations in another learned potential, with the fragments set down at random sites or as in like cases' products. DFT relaxed 5 of the forms that those searches gave. The times that are listed leave out those searches' runs on the potentials.", "zero_point_terms": "They are harmonic, from the vibrations of 15 atoms at and around the reacting bonds, with all the others held.", "warnings": "The optimiser's points go through the program's interface for dynamics, which can warn of a trajectory's energy whenever the search jumps to an unrelated structure. A real change of electronic state at a given structure shows against its single point, and is then listed as a doubt."}, "known_errors": ["This sort of step hasn't been checked against measurements. Where 17 saddles from the same search were set against experiments, mostly for small molecules on silicon and metals, r²SCAN+rVV10's energy from the gas was off by 0.38 eV on average (70% of their mean size), and too low in 16.", "In a random 44 steps with a whole barrier, a harder search from another seed moved that by a mean 0.04 eV (3%), and lowered no highest saddle by over 0.05 eV, but in two it found only a barrier 0.3 or 0.5 eV (5 or 48%) higher. Of eight with a partial or stray path, it lowered one by 1.05 eV (75% of those barriers' mean). Of 11 with no barrier, it gave a saddle in one. ", "Energies are electronic ones, extrapolated to no smearing, with no zero-point, thermal or entropy terms and no spin–orbit coupling. They hold for this slab and coverage, and the slab's size wasn't varied for this case.", "The usual search tries only some starts, at nearby pairs of sites, so for a dissociation it can miss a much easier route, such as an attack from another side or by a farther atom."], "doubts": ["This is one patch of 1.2 nm² of one glass, whose sites differ from each other and from other patches'.", "Some of these results are doubtful; see the notes after them."], "reacting_bonds": {"mechanism_searched": "One S–F bond parts. The halves were drawn towards open atoms of the surface, but are free to end anywhere, or to part further.", "site_and_mechanism": "with F drawn to Hf and S to O", "bonds_to_break": ["F95–S94"], "pairs_that_the_search_drew_together": ["Hf84–F95", "O83–S94"]}, "outcome": "One saddle was found on the path. The lowest product found with no other bond of the gas parted is another form of F (on 1 Hf) + SF₅ (on 1 Hf and 1 O).", "values": [{"quantity": "barrier", "definition": "The energy of the saddle less that of the path's start.", "eV": {"r²SCAN+rVV10": 1.41, "HSE06-D3(BJ)": 1.7, "rev-vdW-DF2": 1.03, "RPBE": 0.63, "r²SCAN+rVV10 on a finer k-mesh": 1.4}, "agreement": "The slab's 3 methods with dispersion span 0.67 eV, or 48% of r²SCAN+rVV10's value.", "zero_point_term_to_add_eV": {"r²SCAN+rVV10": -0.12}}, {"quantity": "saddle's energy from the gas", "definition": "The energy of the saddle less that of the reactants apart. It's negative where the saddle lies below the gas's level.", "eV": {"r²SCAN+rVV10": 0.83, "HSE06-D3(BJ)": 1.25, "rev-vdW-DF2": 0.68, "RPBE": 0.99, "r²SCAN+rVV10 on a finer k-mesh": 0.83}, "agreement": "The slab's 3 methods with dispersion agree on the sign, and span 0.57 eV, or 69% of r²SCAN+rVV10's value. RPBE, without dispersion, has the same sign as r²SCAN+rVV10.", "zero_point_term_to_add_eV": {"r²SCAN+rVV10": -0.1}}, {"quantity": "reverse barrier", "definition": "The energy of the saddle less that of the path's end.", "eV": {"r²SCAN+rVV10": 2.89, "HSE06-D3(BJ)": 3.19, "rev-vdW-DF2": 2.37, "RPBE": 1.54, "r²SCAN+rVV10 on a finer k-mesh": 2.88}, "agreement": "The slab's 3 methods with dispersion span 0.82 eV, or 28% of r²SCAN+rVV10's value.", "zero_point_term_to_add_eV": {"r²SCAN+rVV10": -0.12}}, {"quantity": "largest rise", "definition": "Each method's own largest rise from one state to a later one, between the reactants and the products, among the states that it calculated. In r²SCAN+rVV10 it's from the path's start to the saddle.", "eV": {"r²SCAN+rVV10": 1.41, "HSE06-D3(BJ)": 1.7, "rev-vdW-DF2": 1.03, "RPBE": 0.99, "r²SCAN+rVV10 on a finer k-mesh": 1.4}, "agreement": "The slab's 3 methods with dispersion span 0.67 eV, or 48% of r²SCAN+rVV10's value.", "zero_point_term_to_add_eV": {"r²SCAN+rVV10": -0.12}}, {"quantity": "adsorption energy", "definition": "The energy of the path's start less that of the reactants apart. It's negative where the gas binds, before it reacts. Only places near the reacting sites were searched.", "eV": {"r²SCAN+rVV10": -0.57, "HSE06-D3(BJ)": -0.45, "rev-vdW-DF2": -0.35, "RPBE": 0.36, "r²SCAN+rVV10 on a finer k-mesh": -0.58}, "agreement": "The slab's 3 methods with dispersion agree on the sign, and span 0.22 eV, or 39% of r²SCAN+rVV10's value. RPBE, without dispersion, has the opposite sign to r²SCAN+rVV10.", "zero_point_term_to_add_eV": {"r²SCAN+rVV10": 0.02}}, {"quantity": "reaction energy", "definition": "The energy of the path's end less that of the reactants apart. It's negative where the step releases energy. The product is the minimum in which this path ends, and may not be the lowest.", "eV": {"r²SCAN+rVV10": -2.06, "HSE06-D3(BJ)": -1.94, "rev-vdW-DF2": -1.7, "RPBE": -0.55, "r²SCAN+rVV10 on a finer k-mesh": -2.06}, "agreement": "The slab's 3 methods with dispersion agree on the sign, and span 0.36 eV, or 17% of r²SCAN+rVV10's value. RPBE, without dispersion, has the same sign as r²SCAN+rVV10.", "zero_point_term_to_add_eV": {"r²SCAN+rVV10": 0.02}}, {"quantity": "reaction energy to the lowest product found", "definition": "The energy of the same bond's splitting, to the lowest product of a separate search over sites and conformers, which a learned potential proposed and DFT relaxed. No path to that product was calculated. This case's series take this value. In it S94 is bonded to F99, O82, F97, F100, F98, F96 and Hf74; F95 is bonded to Hf84.", "eV": {"r²SCAN+rVV10": -3.03, "HSE06-D3(BJ)": -2.96, "rev-vdW-DF2": -2.67, "RPBE": -1.7, "r²SCAN+rVV10 on a finer k-mesh": -3.03}, "agreement": "The slab's 3 methods with dispersion agree on the sign, and span 0.36 eV, or 12% of r²SCAN+rVV10's value. RPBE, without dispersion, has the same sign as r²SCAN+rVV10."}], "rate_constants": {"about": "log₁₀ of rates in s⁻¹ over one saddle at one site, by harmonic transition-state theory. Each takes its method's energies, and r²SCAN+rVV10's quantum vibrations of the atoms that the zero-point terms cover, with those under 50 cm⁻¹ raised to that. The spread is that of the methods with dispersion. It isn't the whole error, since tunnelling, other paths, anharmonic motion and the other atoms' entropy are left out. None is given where a barrier is too low for the theory, or from a molecule that the method binds by under 3kT. They haven't been checked against measurements, and aren't rates of growth or etching.", "tables": [{"of": "From the gas over the saddle. It's for a free site and an ideal gas at 1 Torr, and holds while adsorbed molecules mostly desorb again. None is given where they would mostly fill the site.", "rates": [{"celsius": 25, "log10_per_second": {"r²SCAN+rVV10": -10.4, "HSE06-D3(BJ)": -17.5, "rev-vdW-DF2": -7.8, "RPBE": -13.1}, "spread_in_decades": 9.7}, {"celsius": 250, "log10_per_second": {"r²SCAN+rVV10": -4.3, "HSE06-D3(BJ)": -8.3, "rev-vdW-DF2": -2.8, "RPBE": -5.8}, "spread_in_decades": 5.5}, {"celsius": 600, "log10_per_second": {"r²SCAN+rVV10": -0.8, "HSE06-D3(BJ)": -3.2, "rev-vdW-DF2": 0.1, "RPBE": -1.7}, "spread_in_decades": 3.3}]}, {"of": "From the path's start over the saddle. The molecule can desorb instead, so this doesn't rank gases by how readily they react.", "rates": [{"celsius": 25, "log10_per_second": {"r²SCAN+rVV10": -8.7, "HSE06-D3(BJ)": -13.6, "rev-vdW-DF2": -2.2, "RPBE": null}, "spread_in_decades": 11.4}, {"celsius": 250, "log10_per_second": {"r²SCAN+rVV10": 1.1, "HSE06-D3(BJ)": -1.7, "rev-vdW-DF2": 4.8, "RPBE": null}, "spread_in_decades": 6.5}, {"celsius": 600, "log10_per_second": {"r²SCAN+rVV10": 6.4, "HSE06-D3(BJ)": 4.7, "rev-vdW-DF2": 8.6, "RPBE": null}, "spread_in_decades": 3.9}]}, {"of": "Backwards from the path's end over the saddle.", "rates": [{"celsius": 25, "log10_per_second": {"r²SCAN+rVV10": -33.0, "HSE06-D3(BJ)": -38.0, "rev-vdW-DF2": -24.2, "RPBE": -10.1}, "spread_in_decades": 13.8}, {"celsius": 250, "log10_per_second": {"r²SCAN+rVV10": -12.3, "HSE06-D3(BJ)": -15.2, "rev-vdW-DF2": -7.3, "RPBE": 0.7}, "spread_in_decades": 7.9}, {"celsius": 600, "log10_per_second": {"r²SCAN+rVV10": -1.3, "HSE06-D3(BJ)": -3.0, "rev-vdW-DF2": 1.7, "RPBE": 6.5}, "spread_in_decades": 4.7}]}]}, "states": {"about": "All of these are r²SCAN+rVV10's, unless a key names another method. An atom's number is its place in the cell, and a bonded neighbour is any atom within about 1.3 times the sum of the covalent radii, which at a saddle can be a mere contact. Energies count from the surface before the step, with any arriving gas far away. An imaginary wavenumber is from DFT's curvature along a direction that the optimiser's model gave, so its size is a lower limit. Atoms' moments are Hirshfeld's. A slab's gap and edges are those of the whole thin slab at its k-points, surface states and underside included, so they aren't the material's own. Where a molecule has no bound empty level, its LUMO is a state of its box. The dipole is the whole cell's, and is positive where its positive end is on top.", "in_order": [{"state": "the surface before the step", "is": "a minimum", "bonded_neighbours_Å": {"O83": "Hf84 2.01, Hf69 2.13, Hf64 2.43", "Hf84": "O68 2.01, O83 2.01, O54 2.02, O81 2.06, O78 2.22"}, "bader_charges_e": {"O83": -1.32, "Hf84": 2.67}, "gap_eV": {"r²SCAN+rVV10": 4.29, "HSE06-D3(BJ)": 5.35}, "band_edges_from_the_vacuum_eV": {"r²SCAN+rVV10": {"highest_filled": -7.09, "lowest_empty": -2.8}, "HSE06-D3(BJ)": {"highest_filled": -7.79, "lowest_empty": -2.43}}, "dipole_e_Å": -0.37}, {"state": "the arriving gas", "is": "a molecule of SF₆", "lengths_Å": {"F95–S94": 1.57}, "bonded_neighbours_Å": {"S94": "F96 1.57, F100 1.57, F98 1.57, F99 1.57, F95 1.57, F97 1.57", "F95": "S94 1.57"}, "bader_charges_e": {"S94": 4.15, "F95": -0.69}, "homo_lumo_gap_eV": {"r²SCAN+rVV10": 8.23, "HSE06-D3(BJ)": 10.01}}, {"state": "the path's start", "is": "a minimum", "energy_eV": -0.57, "lengths_Å": {"F95–S94": 1.6, "Hf84–F95": 2.67, "O83–S94": 3.69}, "bonded_neighbours_Å": {"O83": "Hf84 2.04, Hf69 2.11, Hf64 2.37", "Hf84": "O68 2.00, O83 2.04, O54 2.04, O81 2.07, O78 2.22, F97 2.55, F95 2.67", "S94": "F99 1.55, F98 1.56, F100 1.56, F96 1.57, F95 1.60, F97 1.62", "F95": "S94 1.60, Hf84 2.67"}, "bader_charges_e": {"O83": -1.33, "Hf84": 2.69, "S94": 4.13, "F95": -0.7, "sum over the atoms from the gas": -0.02}, "gap_eV": {"r²SCAN+rVV10": 3.43, "HSE06-D3(BJ)": 4.68}, "dipole_e_Å": -0.04, "other_bonds_since_the_reactants": "Hf84–F97 formed"}, {"state": "the saddle", "is": "a saddle", "energy_eV": 0.83, "lengths_Å": {"F95–S94": 2.56, "Hf84–F95": 1.94, "O83–S94": 3.58}, "imaginary_wavenumber_per_cm": 49, "bonded_neighbours_Å": {"O83": "Hf69 2.04, Hf84 2.13, Hf64 2.21", "Hf84": "F95 1.94, O68 2.04, O81 2.08, O83 2.13, O78 2.18, O54 2.24", "S94": "F100 1.55, F99 1.60, F98 1.60, F96 1.61, F97 1.63", "F95": "Hf84 1.94"}, "bader_charges_e": {"O83": -1.32, "Hf84": 2.75, "S94": 3.35, "F95": -0.71, "sum over the atoms from the gas": -0.62}, "moments_muB": {"cell": 0.0, "S94": 0.38, "O50": -0.37, "O41": -0.34, "F96": 0.11}, "gap_eV": {"r²SCAN+rVV10": 0.02, "HSE06-D3(BJ)": 0.19}, "dipole_e_Å": -0.65}, {"state": "the path's end", "is": "a minimum", "energy_eV": -2.06, "lengths_Å": {"F95–S94": 3.22, "Hf84–F95": 1.89, "O83–S94": 1.6}, "bonded_neighbours_Å": {"O83": "S94 1.60, Hf69 2.28, Hf84 2.49, Hf64 2.72", "Hf84": "F95 1.89, O81 1.96, O68 2.04, O78 2.17, O54 2.27, O83 2.49", "S94": "F98 1.55, F99 1.58, F100 1.59, F96 1.60, F97 1.65, O83 1.60", "F95": "Hf84 1.89"}, "bader_charges_e": {"O83": -1.35, "Hf84": 2.72, "S94": 4.0, "F95": -0.69, "sum over the atoms from the gas": -0.17}, "gap_eV": {"r²SCAN+rVV10": 4.35, "HSE06-D3(BJ)": 5.46}, "dipole_e_Å": -0.67, "other_bonds_since_the_reactants": "Hf69–F97 formed, and O83–Hf84 parted"}]}, "structures": {"about": "Positions in Å of the reacting groups and the atoms that hold them, with the vacuum along +z. The minima and saddles are r²SCAN+rVV10's. The slab is periodic in its plane, so two bonded atoms may be printed a cell apart.", "the path's start": "O54 0.50 6.81 13.92; Hf64 2.32 10.19 14.91; O68 3.05 8.13 14.27; Hf69 -0.81 8.58 14.81; O78 0.86 4.96 15.83; O81 3.35 5.27 15.48; O83 0.99 8.50 15.92; Hf84 1.98 6.81 15.34; S94 3.23 7.32 18.60; F95 3.73 7.74 17.13; F96 4.08 6.01 18.49; F97 2.01 6.54 17.87; F98 4.43 8.07 19.23; F99 2.35 8.60 18.66; F100 2.69 6.86 19.99", "the saddle": "O54 0.46 6.83 13.92; Hf64 2.32 10.08 14.93; O68 3.08 8.12 14.26; Hf69 -0.77 8.54 14.81; O78 0.94 4.97 15.83; O81 3.40 5.17 15.18; O83 1.00 8.56 15.83; Hf84 2.10 6.77 15.45; S94 1.32 7.61 19.27; F95 2.77 7.01 17.25; F96 1.58 6.06 19.63; F97 0.03 7.16 18.38; F98 2.65 8.02 20.06; F99 1.10 9.13 18.82; F100 0.44 7.80 20.53", "the path's end": "O54 0.45 6.90 14.02; Hf64 2.41 10.24 14.78; O68 2.95 8.18 14.31; Hf69 -0.93 8.54 14.76; O78 0.98 4.91 15.83; O81 3.47 5.20 15.10; O83 0.81 8.57 16.22; Hf84 2.21 6.66 15.44; S94 0.37 8.80 17.75; F95 2.95 6.96 17.15; F96 0.32 7.22 18.00; F97 -1.22 8.72 17.28; F98 1.81 8.89 18.30; F99 0.31 10.37 17.56; F100 -0.19 8.99 19.22"}, "notes_on_the_results": {"doubts": ["Another proposed path, which might be lower, came to nothing in DFT. The path has a hump, at which no saddle was found."]}, "run_times": ["search for the step's paths with the learned potential PET-MAD and D3(BJ) (100 atoms): 3,448 s on 16 vCPUs (AMD EPYC).", "starts for a second search with the learned potential PET-MAD and D3(BJ) (100 atoms): 338 s on 8 vCPUs (AMD EPYC).", "searches for saddles and their ends with a learned potential, and not DFT (100 atoms): 244 s on one shared H100.", "r²SCAN+rVV10 relaxation, with the learned potential PET-MAD choosing the steps, 10 runs (93 to 100 atoms): 53 to 274 s each on 16 vCPUs (AMD EPYC, AMD EPYC 9755, Intel Xeon, Intel Xeon 6975P-C).", "r²SCAN+rVV10 single point, with a search for lower electronic states, 18 runs (93 to 100 atoms): 93 to 537 s each on 16 vCPUs (AMD EPYC, AMD EPYC 9755, Intel Xeon, Intel Xeon 6975P-C).", "r²SCAN+rVV10 relaxation of a molecule in the DFT code, with the learned potential PET-MAD choosing the steps (7 atoms): 19 s on 8 vCPUs (AMD EPYC).", "r²SCAN+rVV10 single point of a molecule in the DFT code, with a search for lower electronic states, 2 runs (7 atoms): 17 to 28 s each on 8 vCPUs (AMD EPYC).", "r²SCAN+rVV10 search for saddles and their ends in the DFT code, with the learned potential PET-MAD choosing the steps, 2 runs (100 atoms): 1,580 to 32,184 s each on 16 vCPUs (AMD EPYC).", "rev-vdW-DF2 single point, with a search for lower electronic states, 2 runs (93 to 100 atoms): 83 to 146 s each on 16 vCPUs (Intel Xeon, Intel Xeon 6975P-C).", "RPBE single point, with a search for lower electronic states, 2 runs (93 to 100 atoms): 48 to 63 s each on 16 vCPUs (AMD EPYC, Intel Xeon 6975P-C).", "HSE06-D3(BJ) single point, with a search for lower electronic states (100 atoms): 35 s on one H100.", "ωB97M-V single point, with a search for lower electronic states (100 atoms): 61 s on one H100.", "rev-vdW-DF2 single point of a molecule in the DFT code, with a search for lower electronic states (7 atoms): 13 s on 8 vCPUs (AMD EPYC).", "RPBE single point of a molecule in the DFT code, with a search for lower electronic states (7 atoms): 8 s on 8 vCPUs (AMD EPYC).", "HSE06-D3(BJ) single point of a molecule in the DFT code, with a search for lower electronic states (7 atoms): 31 s on 8 vCPUs (AMD EPYC).", "HSE06-D3(BJ) single point, with a search for lower electronic states (93 atoms): 1,433 s on 16 vCPUs (Intel Xeon).", "rev-vdW-DF2 single points on 3 structures in the DFT code, with a search for lower electronic states (100 atoms): 728 s on 16 vCPUs (Intel Xeon).", "RPBE single points on 3 structures in the DFT code, with a search for lower electronic states (100 atoms): 327 s on 16 vCPUs (Intel Xeon).", "HSE06-D3(BJ) single points on 3 structures in the DFT code, with a search for lower electronic states (100 atoms): 60 s on one H100.", "r²SCAN+rVV10 single points on 3 structures in the DFT code, with a search for lower electronic states (100 atoms): 1,343 s on 16 vCPUs (AMD EPYC).", "r²SCAN+rVV10 force constants by finite differences in the DFT code, 4 runs (93 to 100 atoms): 807 to 7,178 s each on 16 vCPUs (AMD EPYC, AMD EPYC 9755, Intel Xeon).", "r²SCAN+rVV10 force constants by finite differences in the DFT code (7 atoms): 94 s on 8 vCPUs (AMD EPYC)."]}